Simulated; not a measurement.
{"series": "added X (6.2 per nm², or 3/4 for each (1×1) cell of the unreconstructed face), on bare Mo(211)", "what_changes": "the halogen X", "about": "These values are gathered from the members' own records, and the series may have further members that aren't given here. A pair of members is compared in the methods that have both. The methods disagree on it if two put it in opposite orders, each by more than any stated margin, and it's otherwise too close to tell if one is within that margin. Signs are counted likewise. A percentage is null where the mean size is within the margin. Agreement between methods doesn't show that they're right.", "quantities": [{"quantity": "the mean energy of 1/2 X₂(g) → X(surface), in eV", "methods_and_checks": ["r²SCAN+rVV10, on the lowest structures that a search on learned potentials and DFT's relaxations found. A mean or a change counts from the starting surface. RPBE and rev-vdW-DF2 are single points on the r²SCAN+rVV10 structures and lattice, and of those only rev-vdW-DF2 has dispersion. The cell keeps the untreated lattice, so a modified layer can be strained. Energies have no zero-point, thermal or spin–orbit terms, and none is a barrier. Against measurements, r²SCAN+rVV10 overbound atoms on metals by a mean 12% of their bonds (28% for halogens), where RPBE erred by 5%, and its shifts of levels were off by 38%. Both missed our marks."], "members": [{"member": "F", "note": "The added atoms lie on the surface, and break none of its back bonds. Its own record lists a doubt.", "r²SCAN+rVV10": -4.91, "RPBE": -4.32, "rev-vdW-DF2": -4.6}, {"member": "Cl", "note": "The added atoms lie on the surface, and break none of its back bonds. Its own record lists a doubt.", "r²SCAN+rVV10": -3.35, "RPBE": -2.66, "rev-vdW-DF2": -3.08}, {"member": "Br", "note": "The added atoms lie on the surface, and break none of its back bonds. Its own record lists a doubt.", "r²SCAN+rVV10": -3.08, "RPBE": -2.33, "rev-vdW-DF2": -2.8}], "agreement": {"margin": 0.03, "all methods": {"on_each_member's_sign": {"agree": 3, "disagree": 0}, "on_each_pair's_order": {"agree": 3, "disagree": 0}}, "RPBE against r²SCAN+rVV10": {"on_each_member's_sign": {"agree": 3, "disagree": 0}, "on_each_pair's_order": {"agree": 3, "disagree": 0}, "mean_difference": 0.677, "mean_absolute_difference_as_percent_of_the_mean_size": 17.9, "mean_absolute_difference_in_changes_between_members_as_percent_of_their_mean_size": 8.7}, "rev-vdW-DF2 against r²SCAN+rVV10": {"on_each_member's_sign": {"agree": 3, "disagree": 0}, "on_each_pair's_order": {"agree": 3, "disagree": 0}, "mean_difference": 0.287, "mean_absolute_difference_as_percent_of_the_mean_size": 7.6, "mean_absolute_difference_in_changes_between_members_as_percent_of_their_mean_size": 2.2}}}, {"quantity": "the change of the work function, in eV", "methods_and_checks": ["r²SCAN+rVV10, on the lowest structures that a search on learned potentials and DFT's relaxations found. A mean or a change counts from the starting surface. RPBE and rev-vdW-DF2 are single points on the r²SCAN+rVV10 structures and lattice, and of those only rev-vdW-DF2 has dispersion. The cell keeps the untreated lattice, so a modified layer can be strained. Energies have no zero-point, thermal or spin–orbit terms, and none is a barrier. Against measurements, r²SCAN+rVV10 overbound atoms on metals by a mean 12% of their bonds (28% for halogens), where RPBE erred by 5%, and its shifts of levels were off by 38%. Both missed our marks."], "members": [{"member": "F", "note": "Its own record lists a doubt.", "r²SCAN+rVV10": 1.15, "RPBE": 1.14, "rev-vdW-DF2": 1.1}, {"member": "Cl", "note": "Its own record lists a doubt.", "r²SCAN+rVV10": 0.75, "RPBE": 0.82, "rev-vdW-DF2": 0.7}, {"member": "Br", "note": "Its own record lists a doubt.", "r²SCAN+rVV10": 0.54, "RPBE": 0.58, "rev-vdW-DF2": 0.46}], "agreement": {"margin": 0.03, "all methods": {"on_each_member's_sign": {"agree": 3, "disagree": 0}, "on_each_pair's_order": {"agree": 3, "disagree": 0}}, "RPBE against r²SCAN+rVV10": {"on_each_member's_sign": {"agree": 3, "disagree": 0}, "on_each_pair's_order": {"agree": 3, "disagree": 0}, "mean_difference": 0.0333, "mean_absolute_difference_as_percent_of_the_mean_size": 4.9, "mean_absolute_difference_in_changes_between_members_as_percent_of_their_mean_size": 13.1}, "rev-vdW-DF2 against r²SCAN+rVV10": {"on_each_member's_sign": {"agree": 3, "disagree": 0}, "on_each_pair's_order": {"agree": 3, "disagree": 0}, "mean_difference": -0.06, "mean_absolute_difference_as_percent_of_the_mean_size": 7.4, "mean_absolute_difference_in_changes_between_members_as_percent_of_their_mean_size": 4.9}}}, {"quantity": "the energy to take off Mo(g), in eV", "methods_and_checks": ["r²SCAN+rVV10. Each value is one local removal from the lowest structure that a search found, with ligands from within 5 Å. What stays behind was only relaxed, so a value is an upper bound, and can jump by several eV between members with the atom that was within reach and how well its hole heals. All the methods share those structures, so their agreement doesn't make such a jump a trend in etching. None has been checked against a measurement. RPBE and rev-vdW-DF2 are single points on the r²SCAN+rVV10 structures and lattice, and of those only rev-vdW-DF2 has dispersion. The cell keeps the untreated lattice, so a modified layer can be strained. Energies have no zero-point, thermal or spin–orbit terms, and none is a barrier."], "members": [{"member": "F", "note": "Bonds cut: 5 Mo–Mo and 1 Mo–F. Its own record lists a doubt.", "r²SCAN+rVV10": 7.36, "RPBE": 6.7, "rev-vdW-DF2": 7.98}, {"member": "Cl", "note": "Bonds cut: 5 Mo–Mo and 2 Mo–Cl. Its own record lists a doubt.", "r²SCAN+rVV10": 6.81, "RPBE": 6.27, "rev-vdW-DF2": 7.48}, {"member": "Br", "note": "Bonds cut: 5 Mo–Mo and 1 Mo–Br. Its own record lists a doubt.", "r²SCAN+rVV10": 6.78, "RPBE": 6.31, "rev-vdW-DF2": 7.49}], "agreement": {"margin": 0.03, "all methods": {"on_each_member's_sign": {"agree": 3, "disagree": 0}, "on_each_pair's_order": {"agree": 2, "disagree": 0, "too_close_to_tell": 1}}, "RPBE against r²SCAN+rVV10": {"on_each_member's_sign": {"agree": 3, "disagree": 0}, "on_each_pair's_order": {"agree": 2, "disagree": 0, "too_close_to_tell": 1}, "mean_difference": -0.557, "mean_absolute_difference_as_percent_of_the_mean_size": 8.0, "mean_absolute_difference_in_changes_between_members_as_percent_of_their_mean_size": 32.8}, "rev-vdW-DF2 against r²SCAN+rVV10": {"on_each_member's_sign": {"agree": 3, "disagree": 0}, "on_each_pair's_order": {"agree": 2, "disagree": 0, "too_close_to_tell": 1}, "mean_difference": 0.667, "mean_absolute_difference_as_percent_of_the_mean_size": 9.5, "mean_absolute_difference_in_changes_between_members_as_percent_of_their_mean_size": 15.5}}}, {"quantity": "the energy to take off MoX₄(g), in eV", "methods_and_checks": ["r²SCAN+rVV10. Each value is one local removal from the lowest structure that a search found, with ligands from within 5 Å. What stays behind was only relaxed, so a value is an upper bound, and can jump by several eV between members with the atom that was within reach and how well its hole heals. All the methods share those structures, so their agreement doesn't make such a jump a trend in etching. None has been checked against a measurement. RPBE and rev-vdW-DF2 are single points on the r²SCAN+rVV10 structures and lattice, and of those only rev-vdW-DF2 has dispersion. The cell keeps the untreated lattice, so a modified layer can be strained. Energies have no zero-point, thermal or spin–orbit terms, and none is a barrier."], "members": [{"member": "F", "note": "Bonds cut: 5 Mo–Mo and 6 Mo–F. It had 2 of its 4 ligands, and took 2 from other atoms. Its own record lists a doubt.", "r²SCAN+rVV10": 9.22, "RPBE": 7.04, "rev-vdW-DF2": 8.62}, {"member": "Cl", "note": "Bonds cut: 8 Mo–Cl and 5 Mo–Mo. It had 2 of its 4 ligands, and took 2 from other atoms. Its own record lists a doubt.", "r²SCAN+rVV10": 9.21, "RPBE": 6.41, "rev-vdW-DF2": 8.76}, {"member": "Br", "note": "Bonds cut: 5 Mo–Mo and 8 Mo–Br. It had 2 of its 4 ligands, and took 2 from other atoms. Its own record lists a doubt.", "r²SCAN+rVV10": 9.48, "RPBE": 6.43, "rev-vdW-DF2": 9.0}], "agreement": {"margin": 0.03, "all methods": {"on_each_member's_sign": {"agree": 3, "disagree": 0}, "on_each_pair's_order": {"agree": 0, "disagree": 2, "too_close_to_tell": 1}}, "RPBE against r²SCAN+rVV10": {"on_each_member's_sign": {"agree": 3, "disagree": 0}, "on_each_pair's_order": {"agree": 0, "disagree": 1, "too_close_to_tell": 2}, "mean_difference": -2.68, "mean_absolute_difference_as_percent_of_the_mean_size": 28.8, "mean_absolute_difference_in_changes_between_members_as_percent_of_their_mean_size": 322.2}, "rev-vdW-DF2 against r²SCAN+rVV10": {"on_each_member's_sign": {"agree": 3, "disagree": 0}, "on_each_pair's_order": {"agree": 2, "disagree": 0, "too_close_to_tell": 1}, "mean_difference": -0.51, "mean_absolute_difference_as_percent_of_the_mean_size": 5.5, "mean_absolute_difference_in_changes_between_members_as_percent_of_their_mean_size": 55.6}}}]}